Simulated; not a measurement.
{"formula": "Cs2SnAs2O6", "space_group": "P-3m1", "property": "lattice thermal conductivity", "of": {"temperature_K": 600}, "method": {"name": "the phonons' Boltzmann equation with three-phonon, four-phonon and isotope scattering, and wave-like tunnelling between branches, on forces from r²SCAN", "program": "The DFT code, phono3py 4.13 and FourPhonon 1.3, with our own scripts for the force constants", "known_error": "In our test of r²SCAN near 300 K on 7 crystals with such strongly damped phonons, it was typically a factor of 1.4 from the measured value, and mostly too low."}, "notes": ["The crystal is taken as perfectly ordered, and any mixing of its elements on one kind of site, as in a solid solution, would usually lower the conductivity, and greatly if their masses differ widely.", "The conductivity is a mean over directions, for the perfect lattice as it is at 0 K, whether or not that survives to this temperature.", "The force constants were fitted to the forces in 92 randomly displaced supercells, with Born charges found by perturbation theory with r²SCAN.", "The strongest bonds set the cubic forces' share, which says little of a loosely held atom.", "The carriers' medians are weighted by the heat that each mode carries, and that of the free path needn't be the product of the other two. These medians follow whichever modes still carry the heat, so more scattering can raise them.", "The carriers' speed along a direction is only its part that way, and the figures that name no direction are of the mean.", "Branches are counted from the lowest at each wavevector.", "The phonons' mesh has 847 wavevectors, and a listed mode's share of the heat is that of all its equivalent wavevectors together. The modes nearest Γ also stand for the longer waves that the mesh misses, so their shares, and those of the lowest frequencies, depend on the mesh. The four-phonon rates are sampled at random, so the lifetime and share of a mode that is scattered mostly that way can be far off.", "Tunnelling between branches is in the conductivity, and is left out of the shares of the heat and of the medians.", "Wavevectors q are in the reciprocal axes of the conventional cell.", "The values leave out spin–orbit coupling.", "The remaining notes are on the crystal's structure and ground state.", "The gap in r²SCAN is typically 20 to 30% too narrow, by our tests."], "caution": "Some of these results are doubtful; see the notes after them.", "values": {"conductivity_W_per_m_K": 1.3, "conductivity_by_axis_W_per_m_K": {"a": 1.8, "b": 1.8, "c": 0.38}, "isotopically_pure_conductivity_W_per_m_K": 1.3, "conductivity_in_100_nm_grains_W_per_m_K": 1.2, "conductivity_by_axis_within_one_100_nm_grain_W_per_m_K": {"a": 1.6, "b": 1.6, "c": 0.34}, "frequency_below_which_heat_is_carried_in_100_nm_grains_cm-1": {"50%": 103, "90%": 415}, "percent_of_heat_by_the_lowest_three_branches_in_100_nm_grains": 32, "lattice_thermal_diffusivity_mm2_per_s": 0.61, "isochoric_heat_capacity_MJ_per_m3_K": 2.12, "heat_carriers": {"median_free_path_nm": 3.5, "median_speed_km_per_s": 2.2, "median_lifetime_ps": 1.3, "percent_of_heat_capacity_that_carries_half_the_heat": 3.4}, "heat_carriers_along_the_best_direction": {"median_speed_km_per_s": 1.9, "median_lifetime_ps": 1.3, "percent_of_heat_capacity_that_carries_half_the_heat": 1.9}, "heat_carriers_along_the_worst_direction": {"median_speed_km_per_s": 1.1, "median_lifetime_ps": 2.4, "percent_of_heat_capacity_that_carries_half_the_heat": 0.52}, "frequency_below_which_heat_is_carried_cm-1": {"50%": 88, "90%": 385}, "percent_of_heat_by_frequency_cm-1": {"0 to 100": 54, "100 to 200": 28, "200 to 300": 6, "300 to 400": 3, "400 to 500": 1, "500 to 600": 1, "600 to 700": 6, "over 700": 1}, "percent_of_heat_by_branch": {"1": 8, "2": 15, "3": 16, "4": 5, "5": 4, "6": 2, "7 to 33": 50}, "modes_that_carry_the_most_heat": [{"branch": 3, "at": "q = (1/11, 0, 0)", "equivalent_wavevectors": 6, "frequency_cm-1": 31, "speed_km_per_s": 4.0, "lifetime_ps": 17, "percent_of_heat": 6.8}, {"branch": 2, "at": "q = (1/11, 0, 0)", "equivalent_wavevectors": 6, "frequency_cm-1": 18, "speed_km_per_s": 2.5, "lifetime_ps": 34, "percent_of_heat": 5.3}, {"branch": 3, "at": "q = (1/11, 0, 1/7)", "equivalent_wavevectors": 6, "frequency_cm-1": 33, "speed_km_per_s": 3.7, "lifetime_ps": 9.8, "percent_of_heat": 3.0}, {"branch": 3, "at": "q = (0, 1/11, 1/7)", "equivalent_wavevectors": 6, "frequency_cm-1": 34, "speed_km_per_s": 3.8, "lifetime_ps": 6.7, "percent_of_heat": 2.2}, {"branch": 2, "at": "q = (0, 1/11, 1/7)", "equivalent_wavevectors": 6, "frequency_cm-1": 20, "speed_km_per_s": 2.2, "lifetime_ps": 17, "percent_of_heat": 1.9}, {"branch": 1, "at": "q = (1/11, 0, 0)", "equivalent_wavevectors": 6, "frequency_cm-1": 11, "speed_km_per_s": 1.9, "lifetime_ps": 17, "percent_of_heat": 1.4}, {"branch": 2, "at": "q = (1/11, 0, 1/7)", "equivalent_wavevectors": 6, "frequency_cm-1": 22, "speed_km_per_s": 2.4, "lifetime_ps": 11, "percent_of_heat": 1.3}, {"branch": 3, "at": "q = (0, 0, 1/7)", "equivalent_wavevectors": 2, "frequency_cm-1": 14, "speed_km_per_s": 2.1, "lifetime_ps": 23, "percent_of_heat": 0.9}], "heat_capacity_weighted_anharmonic_linewidth_percent_of_frequency": 5.4, "cubic_forces_at_classical_thermal_displacements_percent_of_harmonic": 24, "four_phonon_percent_of_heat_carrying_phonons_scattering": 18, "tunnelling_percent_of_conductivity": 21}, "structure": {"cell": {"a": 5.618, "c": 7.396}, "sites": [["Cs", "2d", "1/3", "2/3", 0.3854], ["Sn", "1a", 0, 0, 0], ["As", "2d", "1/3", "2/3", 0.9366], ["O", "6i", 0.171, 0.829, 0.8247]], "relaxed_in": "r²SCAN", "starting_structure": "a calculated one, made by putting other elements into a structure from the Materials Project or the Crystallography Open Database and relaxing it with the learned potential PET-OMat"}, "ground_state": {"method": "r²SCAN", "program": "dft", "energy_above_hull_meV_per_atom": 11, "magnetic_order": "none"}, "notes_on_the_results": {"notes": ["The conductivity would be 20% higher without four-phonon scattering, and 1% lower in the relaxation-time approximation.", "Our own correction for the longest sound waves, which phono3py's mesh samples poorly, gives 7% of the conductivity.", "The grains' walls are taken to scatter every phonon. The conductivity in grains includes 0.28 W/(m K) of tunnelling, which was calculated again with the walls' scattering added to the modes' widths. The values by axis within one grain include tunnelling.", "Tunnelling isn't calculated again for the mean values without four-phonon scattering and with one isotope of each element, but is held at 0.28 W/(m K).", "By the fitted force constants, the lowest optical mode at Γ is 54 cm⁻¹, moving the atoms mostly perpendicular to c, with 58% of its kinetic energy on Cs, 18% on As, 14% on Sn and 10% on O; and the lowest mode of the waves that double the cell, at A, is 30 cm⁻¹, moving the atoms mostly perpendicular to c, with 39% of its kinetic energy on As, 31% on Sn and 24% on O. Under 40 cm⁻¹ the fit can be off by tens of cm⁻¹, and can hide a weak instability. A mode can be low because its atoms are heavy, so these shares needn't show which atom is held most loosely.", "At 600 K its phonons are strongly damped. Heat then also shifts their frequencies, which is left out, and can change the value by a third or more.", "A separate calculation of its harmonic spectrum, by frozen waves, found no imaginary mode at its own wavevectors."]}, "run_times": {"this_property": ["Drawing of randomly displaced supercells: 1 s on 4 vCPUs (AMD EPYC).", "r²SCAN single point, 58 runs: from 6 s (33 atoms, 6 k-points) to 74 s (55 atoms, 4 k-points) on 4 vCPUs, summing to 22 min.", "r²SCAN single point, 38 runs: from 5 s (44 atoms, 2×2×2 k-mesh) to 25 s (55 atoms, 6 k-points) on 16 vCPUs, summing to 8.3 min.", "r²SCAN DFPT permittivity and Born charges with their ground state (11 atoms, 48 k-points, further k-points of its own for the field's response): 18 s on 16 vCPUs (Intel Xeon).", "phono3py and FourPhonon, phonon Boltzmann transport with three-phonon scattering and randomly sampled four-phonon processes, after a fit of force constants to given forces (11 atoms, 847 three-phonon q-points): 3.3 min on 16 vCPUs (AMD EPYC).", "Together these used 4.6 vCPU-hours."]}}